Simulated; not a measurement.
{"formula": "InGa3O6", "space_group": "P-1", "property": "electric field gradients and quadrupole couplings", "method": {"name": "r²SCAN", "program": "dft", "known_error": "In our tests on 74 crystals, 83 quadrupole couplings of various elements lay typically 10% from the measured ones, and within 25% four times in five, though small ones can be far off."}, "notes": ["The gradients are for atoms at rest. Vzz is the tensor's principal value of largest size. A coupling is the size of eQVzz/h, for the isotope's tabulated quadrupole moment Q (Stone, IAEA, INDC(NDS)-0833, 2021). A site's number counts its element's sites in the structure's order.", "Spin–orbit coupling is left out, which can move the gradients at and beside In. In our tests it moved some heavy elements' by next to nothing, and Bi's in Bi₂Se₃ by over half.", "The remaining notes are on the crystal's structure and ground state.", "The gap in r²SCAN is typically 20 to 30% too narrow, by our tests."], "caution": "Some of these results are doubtful; see the notes after them.", "structure": {"cell": {"a": 6.289, "b": 6.498, "c": 6.677, "alpha": 72, "beta": 61.95, "gamma": 75.79}, "sites": [["In", "2i", 0.0768, 0.3118, 0.195], ["Ga", "2i", 0.1081, 0.1729, 0.7089], ["Ga", "2i", 0.4052, 0.8117, 0.2941], ["Ga", "2i", 0.4222, 0.6883, 0.8169], ["O", "2i", 0.0628, 0.6664, 0.0614], ["O", "2i", 0.1295, 0.9665, 0.2635], ["O", "2i", 0.2392, 0.3233, 0.4042], ["O", "2i", 0.3013, 0.6778, 0.6035], ["O", "2i", 0.3683, 0.0101, 0.7688], ["O", "2i", 0.4555, 0.3527, 0.9321]], "relaxed_in": "r²SCAN", "starting_structure": "an ordered model of a disordered alloy, made by putting other elements into a structure from the Materials Project or the Crystallography Open Database and relaxing it with the learned potential PET-OMat"}, "values": {"sites": {"In": {"Vzz_1e21_V_per_m2": 6.02, "asymmetry": 0.98, "isotope": "115In", "quadrupole_coupling_size_MHz": 112, "highest_NQR_line_MHz": 17.2}, "Ga1": {"Vzz_1e21_V_per_m2": 5.81, "asymmetry": 0.37, "Vzz_axis": "at 66° to its shortest bond (to O)", "isotope": "69Ga", "quadrupole_coupling_size_MHz": 24.0, "highest_NQR_line_MHz": 12.3}, "Ga2": {"Vzz_1e21_V_per_m2": -4.64, "asymmetry": 0.96, "Vzz_axis": "at 25° to its shortest bond (to O)", "isotope": "69Ga", "quadrupole_coupling_size_MHz": 19.2, "highest_NQR_line_MHz": 11.0}, "Ga3": {"Vzz_1e21_V_per_m2": -1.56, "asymmetry": 0.9, "Vzz_axis": "at 32° to its shortest bond (to O)", "isotope": "69Ga", "quadrupole_coupling_size_MHz": 6.46, "highest_NQR_line_MHz": 3.64}, "O1": {"Vzz_1e21_V_per_m2": 4.14, "asymmetry": 0.28, "isotope": "17O", "quadrupole_coupling_size_MHz": 2.56, "highest_NQR_line_MHz": 0.757}, "O2": {"Vzz_1e21_V_per_m2": -10.6, "asymmetry": 0.38, "isotope": "17O", "quadrupole_coupling_size_MHz": 6.59, "highest_NQR_line_MHz": 1.92}, "O3": {"Vzz_1e21_V_per_m2": -7.39, "asymmetry": 0.72, "isotope": "17O", "quadrupole_coupling_size_MHz": 4.57, "highest_NQR_line_MHz": 1.27}, "O4": {"Vzz_1e21_V_per_m2": -7.93, "asymmetry": 0.62, "isotope": "17O", "quadrupole_coupling_size_MHz": 4.91, "highest_NQR_line_MHz": 1.38}, "O5": {"Vzz_1e21_V_per_m2": -11.2, "asymmetry": 0.07, "isotope": "17O", "quadrupole_coupling_size_MHz": 6.92, "highest_NQR_line_MHz": 2.07}, "O6": {"Vzz_1e21_V_per_m2": 4.09, "asymmetry": 0.39, "isotope": "17O", "quadrupole_coupling_size_MHz": 2.53, "highest_NQR_line_MHz": 0.738}}}, "ground_state": {"method": "r²SCAN", "program": "dft", "energy_above_hull_meV_per_atom": 12, "magnetic_order": "none"}, "notes_on_the_results": {"notes": ["By Löwdin's projections, Ga1's p orbital along the axis of Vzz holds 0.39 electrons, and the two across it 0.42 each on average; Ga2's p orbital along the axis of Vzz holds 0.43 electrons, and the two across it 0.40 each on average; Ga3's p orbital along the axis of Vzz holds 0.42 electrons, and the two across it 0.42 each on average. These counts move charge from anions to cations, so they compare only between sites with like neighbours, and to about 0.03 electron. In our tests an imbalance of under 0.2 electron followed the gradient poorly.", "Where the asymmetry is near 1, Vzz's sign and axis say little."]}, "run_times": {"this_property": ["r²SCAN single point with electric field gradients (20 atoms, 180 k-points): 9 s on 16 vCPUs (AMD EPYC).", "r²SCAN single point (20 atoms, 180 k-points): 18 s on 16 vCPUs (Intel Xeon).", "Together these used 7.2 vCPU-minutes."]}}